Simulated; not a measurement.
{"molecule": "HfF2Cl2", "what": "How dichlorodifluorohafnium ionises, takes up an electron and breaks into ions, in the gas", "formula": "Cl2F2Hf", "about": "Each species is calculated as one molecule in vacuum, in its lowest form found. Molecules are chosen to fill series, and some have never been made.", "series": ["The ions of MF2Cl2, in the gas", "The ions of HfCl2X2, in the gas", "The ions of HfF2X2, in the gas", "The ions of HfFₙCl2, in the gas", "The ions of HfF₄₋ₙClₙ, in the gas", "The ions of HfF2Clₙ, in the gas", "Ions by the loss of F from MF2Cl2, in the gas", "Ions by the loss of X from HfCl2X2, in the gas", "Ions by the loss of F from HfF2X2, in the gas", "Ions by the loss of F from HfF₄₋ₙClₙ, in the gas", "Ions by the loss of F from HfF2Clₙ, in the gas", "Ions by the loss of Cl from MF2Cl2, in the gas", "Ions by the loss of Cl from HfCl2X2, in the gas", "Ions by the loss of X from HfF2X2, in the gas", "Ions by the loss of Cl from HfFₙCl2, in the gas", "Ions by the loss of Cl from HfF₄₋ₙClₙ, in the gas"], "method": {"program": "PySCF 2.15.1, with density fitting. Our own code converges most of its orbitals, by direct minimisation, moves the atoms, and does some of its sums in a faster order.", "structures": "Relaxed in ωB97X-D3(BJ) and def2-TZVP (def2-SVP on C and H past 12 atoms), with core potentials beyond Kr, and with diffuse s and p functions for an anion. Differences of its forces gave the harmonic vibrations. Hirshfeld's charges and spins rest on spherical, spin-restricted Hartree–Fock atoms in their ground configurations, with fractional fillings.", "search": "A neutral's shapes, conformers and spins were searched with the learned potential OrbMol-v2, and then with DFT. Each ion was relaxed in its likely spins, first in def2-SVP, from the neutral's structure, from forms that the potential proposed and, with up to 8 atoms, from stretched and bent ones. It's the lowest form that any start reached, even if its bonds changed. Other isomers weren't searched for, and may lie lower.", "energies": "Differences of single points on those structures, with all electrons and scalar relativity (X2C), in x2c-TZVPPall with diffuse s, p and d functions (on H, x2c-TZVPall with a diffuse s). Each electronic state is the lowest found in ωB97X-D3(BJ), and the other methods start from it. Open shells are unrestricted, and so is a singlet where that was found to lower it. The main method is ωB97M-V, whose VV10 term is added after convergence, and B2GP-PLYP is a double hybrid. Each species has the spin that is lowest in ωB97M-V, unless all three other functionals put another lower. PBE0, and r²SCAN more so, tend to spread a hole or an extra electron too widely, which makes such ions too stable. An anion counts only if it holds its electron, in ωB97M-V and at its own structure, since the energy of one that doesn't depends on the basis.", "CCSD(T)": "On BHandHLYP's determinant of the same state, in x2c-QZVPPall with diffuse s to f functions (on H, x2c-TZVPPall with diffuse s and p). The empty orbitals are cut to the natural ones with fillings over about 10⁻⁴, and MP2 adds the rest. The valence is correlated, with the outer core of groups 1 to 12 and the filled d shell of groups 13 and 14. It isn't extrapolated to a complete basis.", "shared_terms": "Every method's value includes the same spin–orbit shift, from two-component X2C with Boettger's screening, in a split-valence basis, with 30% exact and 70% non-collinear Slater exchange, whose spin part is scaled where a transition metal's spin would otherwise change. In tests that scaling itself lowered a state by up to 0.14 eV (2% of an ionisation energy), and which states had it isn't recorded. The shift can also miss much of a degenerate level's lowering, which matters most in small radicals of heavy metals. Adiabatic values and thresholds are for 0 K, with the same unscaled zero-point energies. Vertical ones have none. An affinity is positive where the anion lies below the neutral.", "neutrals_whose_search_was_refined_in_PBE0-D3(BJ)_in_dft": ["HfF2Cl2", "HfFCl2", "HfF2Cl"]}, "checks_against_measurements": ["On 24 measured vertical ionisation energies of transition metals' compounds (d⁰ and d¹⁰ halides and oxides, metallocenes and two carbonyls), ωB97M-V is off by a mean of 0.22 eV (2.3%), which passes the limit of 5% that was set beforehand, as do its trends. It had no case like this one, so this counts as unchecked.", "On 23 measured adiabatic ionisation energies of transition metals' compounds (small oxides, carbonyls, Cp compounds and three monofluorides), ωB97M-V is off by a mean of 0.22 eV (2.9%), which passes the limit of 5% that was set beforehand, as do its trends. It had no case like this one, so this counts as unchecked.", "On 36 measured adiabatic electron affinities of transition metals' compounds (mostly oxides and carbonyls, with only two halides), ωB97M-V is off by a mean of 0.20 eV (9.8%), which passes the limit of 12% that was set beforehand, as do its trends. It had no case like this one, so this counts as unchecked.", "On 14 measured vertical detachment energies (two thirds of them of metal halides' closed-shell anions), ωB97M-V is off by a mean of 0.13 eV (2.7%), but that is too few to judge. It gave no value for 1 more. Its mean signed error is -2.0%, and its largest is 0.22 eV. Its differences between related molecules are 17% off, and 5 of the 5 that are clearly not zero have the right sign. The other methods' mean errors are PBE0-D3(BJ) 11.1% on 14, r²SCAN-D4 15.0% on 14, B2GP-PLYP-D3(BJ) 5.4% on 14, CCSD(T) 1.2% on 14.", "On 16 measured thresholds of dissociative ionisation (of halomethanes, three hydrides and three carbonyls), ωB97M-V is off by a mean of 0.25 eV (2.1%), which passes the limit of 3% that was set beforehand, as do its trends. It had no case like this one, so this counts as unchecked.", "Vertical affinities and the other thresholds have no check of their own."], "check_of_the_search": "120 of these molecules, of up to 25 atoms, were drawn at random and calculated again from other starts, with twice the search. Of 63 main-group ones, 59 kept their ionisation energies and adiabatic affinity within 0.05 eV (about 0.5% of an ionisation energy), and in 1 a value changed by over 0.2 eV or only one search found the ion. Of 57 with a transition metal, 54 kept their ionisation energies and adiabatic affinity within 0.05 eV (about 0.5% of an ionisation energy), and in none a value changed by over 0.2 eV or only one search found the ion.", "check_in_a_second_code": "Psi4 1.11 repeated ωB97M-V's single points for 56 small molecules drawn at random, from its own first guess and with no search for the electronic state. Of 99 adiabatic ionisation energies and affinities, 88 agree within 0.02 eV (about 0.2% of an ionisation energy, or 1% of an affinity), and 9 differ by over 0.1 eV. In 8 of those Psi4's total energies are the higher, as they would be if it stopped in a higher state. The median difference is 0.3 meV. ", "ionisation": {"vertical_ionisation_energy": {"eV": {"ωB97M-V": 12.3, "PBE0-D3(BJ)": 11.93, "r²SCAN-D4": 11.73, "B2GP-PLYP-D3(BJ)": 12.2, "CCSD(T)": 12.37}, "agreement": "They agree on its sign, and span 0.64 eV (5% of ωB97M-V's).", "of_which_eV": {"spin–orbit": -0.01}}, "adiabatic_ionisation_energy": {"eV": {"ωB97M-V": 11.57, "PBE0-D3(BJ)": 11.4, "r²SCAN-D4": 11.38, "B2GP-PLYP-D3(BJ)": 11.58, "CCSD(T)": 11.68}, "agreement": "They agree on its sign, and span 0.30 eV (3% of ωB97M-V's).", "of_which_eV": {"zero-point": 0.0, "spin–orbit": 0.01}}, "the_ion's_relaxation_from_the_neutral's_structure_in_ωB97M-V_eV": -0.74, "the_orbital_that_is_emptied_in_ωB97M-V": {"percent_on": {"Cl 3p": 97}, "rms_radius_Å": 2.2, "without_that_electron_it_is_a": "doublet"}}, "attachment": {"adiabatic_electron_affinity": {"eV": {"ωB97M-V": 0.83, "PBE0-D3(BJ)": 0.82, "r²SCAN-D4": 0.83, "B2GP-PLYP-D3(BJ)": 0.79, "CCSD(T)": 0.83}, "agreement": "They agree on its sign, and span 0.04 eV (5% of ωB97M-V's).", "of_which_eV": {"zero-point": 0.03, "spin–orbit": -0.03}}, "anion's_vertical_detachment_energy": {"eV": {"ωB97M-V": 2.32, "PBE0-D3(BJ)": 2.37, "r²SCAN-D4": 2.39, "B2GP-PLYP-D3(BJ)": 2.3, "CCSD(T)": 2.29}, "agreement": "They agree on its sign, and span 0.10 eV (4% of ωB97M-V's).", "of_which_eV": {"spin–orbit": 0.01}}, "the_extra_electron's_orbital_in_the_relaxed_anion_in_ωB97M-V": {"percent_on": {"Hf 5d": 55, "Hf 6s": 31, "Cl 3p": 5, "beyond the free atoms' filled and partly filled shells": 7}, "rms_radius_Å": 1.8, "without_that_electron_it_is_a": "singlet"}, "notes": ["At the neutral's structure, HfF2Cl2⁻ isn't bound in these calculations, so no vertical affinity is given."]}, "breaking": {"a_threshold_is": "The least energy that an electron has to bring, for two parts at rest in their lowest forms. An ion can appear later than that, since no barrier or rate of breaking is calculated, and attachment happens only at the molecule's resonances, which aren't calculated either. A negative threshold means that the step gives out energy. To break a bond into neutrals or an ion pair, an electron usually has to excite the molecule first, which can take several eV more than the energy given. Only the breaks that are listed were calculated, and another, such as one within a ligand or the loss of H2 or HX, may need less.", "breaks": [{"parts": [{"species": "HfFCl2", "name": "dichlorofluorohafnium", "spins": {"HfFCl2": "doublet", "HfFCl2⁺": "singlet", "HfFCl2⁻": "singlet"}, "in_ωB97M-V_eV": {"adiabatic ionisation energy": 7.86, "adiabatic electron affinity": 1.34}}, {"species": "F", "name": "fluorine atom", "spins": {"F": "doublet", "F⁺": "triplet", "F⁻": "singlet"}, "in_ωB97M-V_eV": {"adiabatic ionisation energy": 17.43, "adiabatic electron affinity": 3.34}}], "thresholds": [{"bond dissociation energy at 0 K": "HfF2Cl2 → HfFCl2 + F", "eV": {"ωB97M-V": 6.88, "PBE0-D3(BJ)": 6.73, "r²SCAN-D4": 6.88, "B2GP-PLYP-D3(BJ)": 6.87, "CCSD(T)": 6.89}, "agreement": "They agree on its sign, and span 0.16 eV (2% of ωB97M-V's).", "of_which_eV": {"zero-point": -0.07, "spin–orbit": 0.04}}, {"dissociative ionisation": "e⁻ + HfF2Cl2 → HfFCl2⁺ + F + 2 e⁻", "eV": {"ωB97M-V": 14.74, "PBE0-D3(BJ)": 14.58, "r²SCAN-D4": 14.75, "B2GP-PLYP-D3(BJ)": 14.74, "CCSD(T)": 14.78}, "agreement": "They agree on its sign, and span 0.20 eV (1% of ωB97M-V's).", "of_which_eV": {"zero-point": -0.05, "spin–orbit": 0.01}, "dissociation_energy_of_HfF2Cl2⁺_into_these_in_ωB97M-V_eV": 3.17}, {"dissociative ionisation": "e⁻ + HfF2Cl2 → HfFCl2 + F⁺ + 2 e⁻", "eV": {"ωB97M-V": 24.31, "PBE0-D3(BJ)": 24.16, "r²SCAN-D4": 24.4, "B2GP-PLYP-D3(BJ)": 24.24, "CCSD(T)": 24.22}, "agreement": "They agree on its sign, and span 0.24 eV (1% of ωB97M-V's).", "of_which_eV": {"zero-point": -0.07, "spin–orbit": 0.04}, "dissociation_energy_of_HfF2Cl2⁺_into_these_in_ωB97M-V_eV": 12.74}, {"dissociative attachment": "e⁻ + HfF2Cl2 → HfFCl2⁻ + F", "eV": {"ωB97M-V": 5.54, "PBE0-D3(BJ)": 5.53, "r²SCAN-D4": 5.78, "B2GP-PLYP-D3(BJ)": 5.55, "CCSD(T)": 5.46}, "agreement": "They agree on its sign, and span 0.32 eV (6% of ωB97M-V's).", "of_which_eV": {"zero-point": -0.08, "spin–orbit": 0.03}, "dissociation_energy_of_HfF2Cl2⁻_into_these_in_ωB97M-V_eV": 6.37}, {"dissociative attachment": "e⁻ + HfF2Cl2 → HfFCl2 + F⁻", "eV": {"ωB97M-V": 3.55, "PBE0-D3(BJ)": 3.51, "r²SCAN-D4": 3.59, "B2GP-PLYP-D3(BJ)": 3.52, "CCSD(T)": 3.55}, "agreement": "They agree on its sign, and span 0.08 eV (2% of ωB97M-V's).", "of_which_eV": {"zero-point": -0.07, "spin–orbit": 0.04}, "dissociation_energy_of_HfF2Cl2⁻_into_these_in_ωB97M-V_eV": 4.37}, {"ion pair": "e⁻ + HfF2Cl2 → HfFCl2⁺ + F⁻ + e⁻", "eV": {"ωB97M-V": 11.4, "PBE0-D3(BJ)": 11.36, "r²SCAN-D4": 11.46, "B2GP-PLYP-D3(BJ)": 11.38, "CCSD(T)": 11.44}, "agreement": "They agree on its sign, and span 0.10 eV (1% of ωB97M-V's).", "of_which_eV": {"zero-point": -0.05, "spin–orbit": 0.02}}]}, {"parts": [{"species": "HfF2Cl", "name": "chlorodifluorohafnium", "spins": {"HfF2Cl": "doublet", "HfF2Cl⁺": "singlet", "HfF2Cl⁻": "singlet"}, "in_ωB97M-V_eV": {"adiabatic ionisation energy": 7.93, "adiabatic electron affinity": 1.29}}, {"species": "Cl", "name": "chlorine atom", "spins": {"Cl": "doublet", "Cl⁺": "triplet", "Cl⁻": "singlet"}, "in_ωB97M-V_eV": {"adiabatic ionisation energy": 12.99, "adiabatic electron affinity": 3.59}}], "thresholds": [{"bond dissociation energy at 0 K": "HfF2Cl2 → HfF2Cl + Cl", "eV": {"ωB97M-V": 5.29, "PBE0-D3(BJ)": 5.21, "r²SCAN-D4": 5.29, "B2GP-PLYP-D3(BJ)": 5.28, "CCSD(T)": 5.25}, "agreement": "They agree on its sign, and span 0.08 eV (2% of ωB97M-V's).", "of_which_eV": {"zero-point": -0.05, "spin–orbit": -0.01}}, {"dissociative ionisation": "e⁻ + HfF2Cl2 → HfF2Cl⁺ + Cl + 2 e⁻", "eV": {"ωB97M-V": 13.22, "PBE0-D3(BJ)": 13.17, "r²SCAN-D4": 13.25, "B2GP-PLYP-D3(BJ)": 13.24, "CCSD(T)": 13.22}, "agreement": "They agree on its sign, and span 0.08 eV (1% of ωB97M-V's).", "of_which_eV": {"zero-point": -0.03, "spin–orbit": -0.04}, "dissociation_energy_of_HfF2Cl2⁺_into_these_in_ωB97M-V_eV": 1.65}, {"dissociative ionisation": "e⁻ + HfF2Cl2 → HfF2Cl + Cl⁺ + 2 e⁻", "eV": {"ωB97M-V": 18.28, "PBE0-D3(BJ)": 18.19, "r²SCAN-D4": 18.31, "B2GP-PLYP-D3(BJ)": 18.17, "CCSD(T)": 18.16}, "agreement": "They agree on its sign, and span 0.15 eV (1% of ωB97M-V's).", "of_which_eV": {"zero-point": -0.05, "spin–orbit": 0.01}, "dissociation_energy_of_HfF2Cl2⁺_into_these_in_ωB97M-V_eV": 6.71}, {"dissociative attachment": "e⁻ + HfF2Cl2 → HfF2Cl⁻ + Cl", "eV": {"ωB97M-V": 4.0, "PBE0-D3(BJ)": 4.05, "r²SCAN-D4": 4.22, "B2GP-PLYP-D3(BJ)": 4.0, "CCSD(T)": 3.87}, "agreement": "They agree on its sign, and span 0.35 eV (9% of ωB97M-V's).", "of_which_eV": {"zero-point": -0.07, "spin–orbit": -0.01}, "dissociation_energy_of_HfF2Cl2⁻_into_these_in_ωB97M-V_eV": 4.83}, {"dissociative attachment": "e⁻ + HfF2Cl2 → HfF2Cl + Cl⁻", "eV": {"ωB97M-V": 1.71, "PBE0-D3(BJ)": 1.69, "r²SCAN-D4": 1.72, "B2GP-PLYP-D3(BJ)": 1.77, "CCSD(T)": 1.73}, "agreement": "They agree on its sign, and span 0.08 eV (5% of ωB97M-V's).", "of_which_eV": {"zero-point": -0.05, "spin–orbit": 0.03}, "dissociation_energy_of_HfF2Cl2⁻_into_these_in_ωB97M-V_eV": 2.53}, {"ion pair": "e⁻ + HfF2Cl2 → HfF2Cl⁺ + Cl⁻ + e⁻", "eV": {"ωB97M-V": 9.64, "PBE0-D3(BJ)": 9.65, "r²SCAN-D4": 9.68, "B2GP-PLYP-D3(BJ)": 9.73, "CCSD(T)": 9.69}, "agreement": "They agree on its sign, and span 0.09 eV (1% of ωB97M-V's).", "of_which_eV": {"zero-point": -0.03, "spin–orbit": 0.0}}]}], "notes": ["In ωB97M-V the lowest dissociative ionisation here is e⁻ + HfF2Cl2 → HfF2Cl⁺ + Cl + 2 e⁻, at 13.22 eV. It's the lowest in the other methods too.", "In ωB97M-V the lowest dissociative attachment here is e⁻ + HfF2Cl2 → HfF2Cl + Cl⁻, at 1.71 eV. It's the lowest in the other methods too."]}, "structures": [{"species": "HfF2Cl2", "spin": "singlet", "in_ωB97X-D3(BJ)": {"parts": [{"part": "Hf", "count": 1, "Hirshfeld_charge_e": 0.86}, {"part": "F", "count": 2, "distances_Å": {"Hf–F": 1.891}, "Hirshfeld_charge_e": -0.25}, {"part": "Cl", "count": 2, "distances_Å": {"Hf–Cl": 2.33}, "Hirshfeld_charge_e": -0.18}], "angles_degrees": {"Cl–Hf–Cl": [111], "Cl–Hf–F": [109, 110], "F–Hf–F": [108]}, "zero_point_energy_eV": 0.174, "harmonic_wavenumbers_cm⁻¹": "98 121 138 151 170 397 404 657 670", "atoms_Å": "Hf 0.000 0.000 0.000; F 0.450 -1.835 0.079; F 0.084 0.546 -1.809; Cl 1.527 1.234 1.254; Cl -2.166 0.300 0.803"}}, {"species": "HfF2Cl2⁺", "spin": "doublet", "⟨S²⟩_in_ωB97M-V": 0.76, "starts_relaxed": {"by the learned potential": 22, "by DFT": 9}, "in_ωB97X-D3(BJ)": {"parts": [{"part": "Hf", "count": 1, "Hirshfeld_charge_e": 1.13, "Hirshfeld_spin": 0.0}, {"part": "F", "count": 2, "distances_Å": {"Hf–F": 1.858}, "Hirshfeld_charge_e": -0.2, "Hirshfeld_spin": 0.0}, {"part": "Cl", "count": 2, "distances_Å": {"Hf–Cl": 2.402}, "Hirshfeld_charge_e": 0.13, "Hirshfeld_spin": 0.5}], "angles_degrees": {"Cl–Hf–Cl": [68], "Cl–Hf–F": [116, 117], "F–Hf–F": [115]}, "zero_point_energy_eV": 0.169, "harmonic_wavenumbers_cm⁻¹": "77 95 100 158 188 287 385 715 723", "atoms_Å": "Hf 0.000 0.000 0.000; F 0.356 -1.755 0.498; F 0.153 0.343 -1.820; Cl 0.787 1.721 1.480; Cl -1.809 1.088 1.143"}}, {"species": "HfF2Cl2⁻", "spin": "doublet", "⟨S²⟩_in_ωB97M-V": 0.75, "starts_relaxed": {"by the learned potential": 22, "by DFT": 10}, "in_ωB97X-D3(BJ)": {"parts": [{"part": "Hf", "count": 1, "Hirshfeld_charge_e": 0.42, "Hirshfeld_spin": 0.88}, {"part": "F", "count": 2, "distances_Å": {"Hf–F": 1.956}, "Hirshfeld_charge_e": -0.34, "Hirshfeld_spin": 0.02}, {"part": "Cl", "count": 2, "distances_Å": {"Hf–Cl": 2.454}, "Hirshfeld_charge_e": -0.37, "Hirshfeld_spin": 0.04}], "angles_degrees": {"Cl–Hf–Cl": [94], "Cl–Hf–F": [94, 148], "F–Hf–F": [95]}, "zero_point_energy_eV": 0.142, "harmonic_wavenumbers_cm⁻¹": "68 78 105 131 193 295 310 548 570", "atoms_Å": "Hf 0.000 0.000 0.000; F -0.182 -1.931 -0.251; F 1.054 0.270 -1.625; Cl 1.066 1.852 1.205; Cl -2.150 0.232 1.162"}}], "run_times": ["ωB97X-D3(BJ) relaxations of a neutral species, with its vibrations, and its single points in four functionals and with spin–orbit coupling, and its ions at that structure, its Hartree–Fock orbitals and its dipole in small fields, in PySCF (5 atoms): 272 s on 8 vCPUs (AMD EPYC).", "CCSD(T) in a quadruple-zeta basis, in PySCF, 17 runs (4 to 5 atoms): 70 to 1,672 s each on 16 vCPUs (AMD EPYC, Intel Xeon).", "search over the ions' shapes, conformers and spins, with the learned potential OrbMol-v2, 3 runs (4 to 5 atoms): 20 to 37 s each on 4 vCPUs (AMD EPYC, Intel Xeon).", "ωB97X-D3(BJ) relaxations of a cation, with its vibrations, and its single points in four functionals and with spin–orbit coupling, in PySCF (5 atoms): 514 s on 8 vCPUs (AMD EPYC).", "ωB97X-D3(BJ) relaxations of an anion, with its vibrations, and its single points in four functionals and with spin–orbit coupling, in PySCF (5 atoms): 344 s on 8 vCPUs (AMD EPYC).", "ωB97X-D3(BJ) relaxations of a neutral species, with its vibrations, and its single points in four functionals and with spin–orbit coupling, and its ions at that structure, its Hartree–Fock orbitals and its dipole in small fields, in PySCF, 4 runs (1 to 4 atoms): 14 to 441 s each on 4 vCPUs (AMD EPYC).", "ωB97X-D3(BJ) relaxations of a cation, with its vibrations, and its single points in four functionals and with spin–orbit coupling, in PySCF, 4 runs (1 to 4 atoms): 10 to 376 s each on 4 vCPUs (AMD EPYC, Intel Xeon).", "ωB97X-D3(BJ) relaxations of an anion, with its vibrations, and its single points in four functionals and with spin–orbit coupling, in PySCF, 4 runs (1 to 4 atoms): 13 to 583 s each on 4 vCPUs (AMD EPYC).", "CCSD(T) in a quadruple-zeta basis, in PySCF, 6 runs (1 atoms): 6 to 10 s each on 4 vCPUs (AMD EPYC)."]}